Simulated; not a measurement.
{"material": "P4/nmm LaOBr(001) on Fm-3m TiC(100)", "what": "A dielectric film's permittivity, and the inverse capacitance of its ideal interface, calculated in r²SCAN+rVV10", "check_against_measurements": "The interface capacitance from this method failed its check against measurements, so it is only an ideal, abrupt interface's and shouldn't be taken for a real device's. On six measured capacitors it did worse than guessing, being about 60 m²/F too low for two of amorphous Al₂O₃, for which sapphire stood in, and from 7 too low to 9 too high for the others. The permittivities were far better than guessing, but also missed the bars that were set beforehand: the static one through a few crystals with soft modes, and the electronic one narrowly.", "cell": {"method": "Both lattices are from r²SCAN+rVV10 in VASP, and the electrode is strained to fit the film. This is the pair's smallest fit, whose faces needn't be those that would grow. The learned potential PET-MAD, with D3's dispersion, relaxed 32 placings and chose the endings and how the two lie. r²SCAN+rVV10 in our DFT code then relaxed the stack to 0.01 eV/Å, within any symmetry that it nearly had, and with the electrode's last 3 Å held where that potential left it. The DFT runs have no spin. It wasn't searched for unstable modes, and nothing tests whether the two would react.", "film": {"bulk_lattice_lengths_A": [4.143, 4.143, 7.401], "atoms": 30, "thickness_between_outer_atoms_A": 35.2, "plane_at_the_interface_before_relaxing": "1 Br"}, "electrode": {"bulk_lattice_lengths_A": [4.326, 4.326, 4.326], "atoms": 20, "thickness_between_outer_atoms_A": 8.9, "plane_at_the_interface_before_relaxing": "2 Ti and 2 C", "strain_in_the_plane": "−4.2% and −4.2%"}, "shortest_distance_across": "3.14 Å, from the electrode's Ti to the film's Br"}, "definitions": "The permittivity is along the film's normal. For a film of thickness t, 1/C per area is t/(ε ε₀) plus this one interface's inverse capacitance, and a capacitor's other interface adds its own. t counts from where the film would begin if all its atoms had the density of its middle, and each Å by which that plane is moved into the film adds 11.29/ε m²/F. A negative value only means that the film acts thinner than t. The added oxide thickness is the same quantity in Å of SiO₂. The electrode's imperfect screening is included. A small part of that, the Fermi level's rise within its bands, was worked out from its levels outside the program. Here t counts from 2.08 Å above the electrode's highest atom. Our DFT code's own output counts t from the input's dielectric_boundary, midway between the two sides, and lacks that small part, so it prints another value.", "with_relaxed_ions": {"method": "r²SCAN+rVV10, on 6×6 k-points with 0.15 eV of Gaussian smearing. A charged sheet over the film draws in 3×10¹² electrons per cm², and the values come from a straight line through the potential's change in the film. The ions relax in its field, at 0 K, with the film free along its normal and in shear but clamped in its plane. Constant forces cancel those that the first relaxation left.", "program": "Our DFT code (PAW, 500 eV)", "known_error": "The permittivity was a median of 4% from measurements at room temperature, on 39 crystals, but four of the five measured above 30 came out 18 to 110% too high. The inverse capacitance failed its check, and in trials on about 40 stacks a thicker film, a tighter relaxation or an electrode's finer k-mesh moved it by up to 0.8 m²/F, but for one that then fell into another structure. Along one direction, this crystal's permittivity was 37% too high in a stack and 23% in the bulk.", "errors_from_the_lines_bend_and_any_leak_alone": {"permittivity": 0.04, "inverse_capacitance_m2_per_F": 0.07}, "static_permittivity": 11.1, "inverse_interface_capacitance_m2_per_F": 6.4, "added_oxide_thickness_A": 2.2}, "with_frozen_ions": {"method": "r²SCAN+rVV10, on 6×6 k-points with 0.15 eV of Gaussian smearing. A charged sheet over the film draws in 3×10¹² electrons per cm², and the values come from a straight line through the potential's change in the film. The ions are frozen.", "program": "Our DFT code (PAW, 500 eV)", "known_error": "The permittivity was 5% too high on average, against 36 measured crystals. This inverse capacitance wasn't compared with measurements. A k-mesh twice as fine moved it by up to 0.3 m²/F on ten electrodes. VASP repeated it within 0.5 on five of the six stacks that had a value in both codes.", "errors_from_the_lines_bend_and_any_leak_alone": {"permittivity": 0.003, "inverse_capacitance_m2_per_F": 0.03}, "electronic_permittivity": 4.27, "inverse_interface_capacitance_m2_per_F": 7.1, "added_oxide_thickness_A": 2.5}, "bulk_crystal": {"method": "The dielectric response of the film's bulk crystal in r²SCAN+rVV10, along the film's normal, at 0 K and in a fixed cell", "program": "our DFT code", "known_error": "Against measurements, the electronic value was 5% too high on average (41 crystals). The static one was a median of 5% off (43), but up to 60% too high where a mode is soft, and over three times too high in rutile.", "pressure_at_this_lattice_GPa": 0.1, "static_permittivity": 11.1, "electronic_permittivity": 4.27}, "structure": {"about": "As relaxed above. The first 30 atoms are the film's.", "cell_in_the_plane_A": [[4.143, 0.0], [0.0, 4.143]], "symbols": "Br La O O La Br Br La O O La Br Br La O O La Br Br La O O La Br Br La O O La Br Ti C Ti C Ti C Ti C Ti C Ti C Ti C Ti C Ti C Ti C", "positions_A": "2.07 0.00 53.13; 0.00 2.07 51.54; 0.00 0.00 50.35; 2.07 2.07 50.35; 2.07 0.00 49.15; 0.00 2.07 47.66; 2.07 0.00 45.62; 0.00 2.07 44.13; 0.00 0.00 42.93; 2.07 2.07 42.93; 2.07 0.00 41.74; 0.00 2.07 40.24; 2.07 0.00 38.21; 0.00 2.07 36.72; 0.00 0.00 35.52; 2.07 2.07 35.52; 2.07 0.00 34.32; 0.00 2.07 32.83; 2.07 0.00 30.80; 0.00 2.07 29.31; 0.00 0.00 28.11; 2.07 2.07 28.11; 2.07 0.00 26.91; 0.00 2.07 25.42; 2.07 0.00 23.39; 0.00 2.07 21.90; 0.00 0.00 20.70; 2.07 2.07 20.70; 2.07 4.15 19.51; 4.14 2.07 17.97; 2.07 0.00 6.12; 2.07 2.07 6.00; 2.07 2.07 8.26; 2.07 0.00 8.23; 2.07 0.00 10.45; 2.07 2.07 10.45; 2.07 2.07 12.64; 2.07 0.00 12.67; 2.07 0.00 14.77; 2.07 2.07 14.91; 4.14 2.07 6.12; 4.14 0.00 6.00; 4.14 0.00 8.26; 4.14 2.07 8.23; 4.14 2.07 10.45; 4.14 0.00 10.45; 4.14 0.00 12.64; 4.14 2.07 12.67; 4.14 2.07 14.83; 4.14 0.00 14.91"}, "run_times": ["structure search with the learned potential PET-MAD and D3 (50 atoms): 105 s on 16 vCPUs (AMD EPYC).", "r²SCAN+rVV10 relaxation of the stack in our DFT code (50 atoms): 212 s on 16 vCPUs (AMD EPYC).", "r²SCAN+rVV10 gating of the stack with frozen ions in our DFT code (50 atoms): 142 s on 16 vCPUs (AMD EPYC).", "r²SCAN+rVV10 gating of the stack with relaxed ions in our DFT code (50 atoms): 473 s on 16 vCPUs (AMD EPYC).", "r²SCAN+rVV10 dielectric response of the bulk crystal in our DFT code (6 atoms): 66 s on 16 vCPUs (Intel Xeon)."]}